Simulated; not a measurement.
{"material": "Ccce AuSn₄(001) on Fm-3m Pd(100)", "family": "joints between two conductors", "design": {"substrate": "Pd", "film": "AuSn4", "fit": 1}, "method": "One abrupt interface between two stoichiometric slabs in vacuum, at 0 K, with the film strained to the substrate. Indices are on the axes of each space group's standard setting. Each crystal was relaxed beforehand in r²SCAN+rVV10 in VASP. The learned potential PET-MAD ranked its faces and endings, and with D3 chose the arrangement, and but for magnetic metals and some other magnets set the film's thinning and inner displacements and each slab's far face, which DFT holds as they are. r²SCAN+rVV10 in our DFT code (PAW, 480 eV, dipole correction) relaxed up to 6 Å on each side of the interface, and the same atoms of each slab alone, for up to three pairs of endings. The values are those of the pair with the highest work of separation less the cost of its two cuts, which is the potential's less what the bare slabs gain in DFT.", "check_against_measurements": {"summary": "The works were compared with published values for 30 pairs. The 6 pairs of solid elements, whose values rest on estimated surface energies, were 0.27 J/m² off (root mean square), but the 24 of a metal on a carbide, nitride or boride, mostly measured as liquid drops and then raised by 28% (the median by which the solid metals' calculated surface energies exceed their liquids' measured surface tensions), were 1.3 J/m² too high on average, and their differences hardly beat predicting none (1.15 against 1.26 J/m²). The work functions of 41 faces, nearly all of elements, were 0.31 eV off, and 0.11 eV too low on average. Works between other compounds, and the distance, are unchecked. About a fifth of the library was added after this comparison: most of its magnets, ordered alloys and semimetals, every crystal of over 24 atoms, and those with Pr, Nd or a noble gas.", "properties": {"work of separation": {"bar": "missed, with an error in a change of 1.18 J/m², against a bar of 0.45 and 1.44 for predicting no change", "least_change_taken_as_resolved": "1.45 J/m²"}, "contact potential": {"bar": "missed, with an error in a change of 0.41 eV, against a bar of 0.30 and 0.82 for predicting no change", "least_change_taken_as_resolved": "0.45 eV"}}}, "warnings": ["Nothing tests how far the two crystals would react in time, or whether this interface could be grown. Other faces, endings or oxygen contents can give very different values."], "caution": "Some of these results are doubtful; see the notes after them.", "substrate": {"formula": "Pd", "space_group": "Fm-3m", "lattice_lengths_A": [3.897, 3.897, 3.897], "face": "(100)", "cells_in_the_ending": 1, "outer_planes_before_relaxing": "Pd, Pd at 1.9 Å", "bare_work_function_eV": 5.17}, "film": {"formula": "AuSn4", "space_group": "Ccce", "lattice_lengths_A": [6.533, 11.803, 6.516], "face": "(001)", "cells_in_the_ending": 1, "outer_planes_before_relaxing": "Sn₂, Au at 1.1 Å, Sn₂ at 2.2 Å", "on_the_relaxed_bare_face": "each element's outermost atom lies at a depth of 0.0 Å for Sn and 1.5 Å for Au", "note": "The lattice lengths are the unstrained crystal's, and the bare levels the strained film's.", "bare_work_function_eV": 4.37}, "fit": "3 cells of AuSn₄(001) on 15 of Pd(100), with [3-10] along [03-5], in 113.9 Å² and 150 atoms; the film is strained by −0.6% and −0.9% in the plane and +0.8% along its normal", "values": {"work_of_separation_J_per_m2": 3.32, "shortest_distance_across_A": 2.56, "contact_potential_eV": -0.8}, "standard_errors": {}, "definitions": {"work_of_separation_J_per_m2": "The energy to part the interface into two relaxed slabs, with the film still strained.", "shortest_distance_across_A": "The shortest distance between an atom of the substrate and one of the film.", "contact_potential_eV": "The film's work function less the substrate's, on the bare faces that join."}, "search": ["the learned potential PET-MAD, with D3's dispersion, relaxed 32 placings, and has a work of separation of 3.33 J/m² for this one", "AuSn₄ ends, before relaxing and in one cell of its face, in Sn₂, Au at 1.1 Å, Sn₂ at 2.2 Å"], "other_endings": [], "bonding": "shortest distance across 2.56 Å (Sn–Pd, the film's atom first); contacts within 1.17 times their covalent radii and 0.7 Å of both atoms' shortest: Sn–Pd 35.1 per nm² at 2.56–2.96 Å, Au–Pd 5.3 per nm² at 3.07–3.13 Å", "structure": {"cell_A": [[2.756, 11.023, 0.0], [-11.023, -2.756, 0.0], [0.0, 0.0, 38.4]], "symbols": "Pd Pd Pd Pd Pd Pd Pd Pd Pd Pd Pd Pd Pd Pd Pd Pd Pd Pd Pd Pd Pd Pd Pd Pd Pd Pd Pd Pd Pd Pd Pd Pd Pd Pd Pd Pd Pd Pd Pd Pd Pd Pd Pd Pd Pd Pd Pd Pd Pd Pd Pd Pd Pd Pd Pd Pd Pd Pd Pd Pd Pd Pd Pd Pd Pd Pd Pd Pd Pd Pd Pd Pd Pd Pd Pd Pd Pd Pd Pd Pd Pd Pd Pd Pd Pd Pd Pd Pd Pd Pd Sn Sn Au Sn Sn Sn Sn Au Sn Sn Sn Sn Au Sn Sn Sn Sn Au Sn Sn Sn Sn Au Sn Sn Sn Sn Au Sn Sn Sn Sn Au Sn Sn Sn Sn Au Sn Sn Sn Sn Au Sn Sn Sn Sn Au Sn Sn Sn Sn Au Sn Sn Sn Sn Au Sn Sn", "substrate_atoms": 90, "positions_from_the_learned_potential_A": [[-6.89, 1.38, 7.58], [-8.27, 0.0, 9.5], [-6.89, 1.38, 11.43], [-8.29, -0.02, 13.36], [-6.87, 1.37, 15.22], [-8.24, 0.01, 17.31], [-6.89, 4.13, 7.58], [-8.27, 2.76, 9.5], [-6.89, 4.13, 11.43], [-8.27, 2.76, 13.36], [-6.83, 4.18, 15.27], [-8.26, 2.75, 17.02], [-6.89, 6.89, 7.58], [-8.27, 5.51, 9.5], [-6.89, 6.89, 11.43], [-8.25, 5.53, 13.36], [-6.86, 6.92, 15.37], [-8.29, 5.49, 17.31], [-4.13, 1.38, 7.58], [-5.51, 0.0, 9.5], [-4.13, 1.38, 11.43], [-5.5, -0.0, 13.35], [-4.09, 1.43, 15.3], [-5.52, 0.0, 17.1], [-4.13, 4.13, 7.58], [-5.51, 2.76, 9.5], [-4.13, 4.13, 11.43], [-5.49, 2.77, 13.35], [-4.09, 4.14, 15.37], [-5.51, 2.73, 17.33], [-4.13, 6.89, 7.58], [-5.51, 5.51, 9.5], [-4.13, 6.89, 11.43], [-5.49, 5.53, 13.38], [-4.12, 6.88, 15.37], [-5.47, 5.49, 17.33], [-6.89, -1.38, 7.58], [-5.51, 8.27, 9.5], [-6.89, -1.38, 11.43], [-5.52, 8.25, 13.38], [-6.93, -1.42, 15.29], [-5.45, 8.3, 17.45], [-1.38, 1.38, 7.58], [-2.75, 0.0, 9.5], [-1.38, 1.38, 11.43], [-2.74, 0.02, 13.36], [-1.38, 1.39, 15.37], [-2.79, -0.02, 17.32], [-1.38, 4.13, 7.58], [-2.75, 2.76, 9.5], [-1.38, 4.13, 11.43], [-2.74, 2.77, 13.37], [-1.41, 4.13, 15.37], [-2.78, 2.73, 17.51], [-1.38, 6.89, 7.58], [-2.75, 5.51, 9.5], [-1.38, 6.89, 11.43], [-2.77, 5.5, 13.37], [-1.42, 6.84, 15.31], [-2.72, 5.54, 17.5], [-1.38, 9.65, 7.58], [-2.75, 8.27, 9.5], [-1.38, 9.65, 11.43], [-2.77, 8.25, 13.36], [-1.38, 9.65, 15.25], [-2.72, 8.29, 17.33], [-9.64, -1.38, 7.58], [-8.27, 8.27, 9.5], [-9.64, -1.38, 11.43], [-11.01, -2.74, 13.37], [-9.67, -1.41, 15.37], [2.7, 10.99, 17.44], [-9.64, 1.38, 7.58], [0.0, 2.76, 9.5], [-9.64, 1.38, 11.43], [-0.02, 2.74, 13.38], [-9.7, 1.34, 15.27], [-0.03, 2.78, 17.33], [1.38, 6.89, 7.58], [0.0, 5.51, 9.5], [1.38, 6.89, 11.43], [-0.02, 5.5, 13.36], [1.36, 6.9, 15.22], [0.01, 5.53, 17.35], [1.38, 9.65, 7.58], [0.0, 8.27, 9.5], [1.38, 9.65, 11.43], [-0.0, 8.27, 13.35], [1.42, 9.69, 15.29], [0.01, 8.27, 17.11], [-3.75, 9.19, 30.8], [-8.19, 0.95, 30.82], [-1.37, 9.65, 29.55], [-3.62, 1.31, 28.84], [-0.03, 0.54, 28.86], [-6.03, -1.08, 27.56], [-8.63, 0.17, 27.58], [-1.82, 0.92, 26.55], [-4.44, 0.46, 25.46], [-10.22, -1.37, 25.47], [-3.98, 9.18, 24.35], [-7.93, 0.93, 24.35], [-1.36, 9.65, 23.37], [-3.42, 0.95, 22.09], [-0.01, 0.74, 22.14], [-6.59, -1.14, 19.16], [-8.21, -0.03, 21.52], [-1.6, 1.13, 19.88], [-4.37, 1.13, 19.14], [-9.82, -1.29, 19.22], [-1.92, 2.76, 30.8], [-3.59, 5.55, 30.82], [0.47, 3.22, 29.55], [0.97, 5.9, 28.84], [-6.46, 2.38, 28.86], [-1.43, 3.51, 27.56], [-4.04, 4.76, 27.58], [-8.25, 2.76, 26.55], [0.16, 5.05, 25.46], [-5.63, 3.23, 25.47], [-2.14, 2.75, 24.35], [-3.33, 5.52, 24.35], [0.44, 3.14, 23.41], [-0.02, 5.25, 21.79], [-5.54, 3.04, 21.77], [-1.28, 3.92, 19.39], [-4.2, 4.38, 19.4], [-8.32, 2.89, 21.45], [-9.34, 1.69, 19.07], [-7.16, 3.83, 19.06], [-8.35, 4.59, 30.8], [1.0, 10.14, 30.82], [-5.96, 5.06, 29.55], [-5.46, 7.74, 28.84], [-1.87, 6.97, 28.86], [-7.86, 5.35, 27.56], [0.55, 9.36, 27.58], [-3.66, 7.35, 26.55], [-6.28, 6.89, 25.46], [-1.04, 7.82, 25.47], [-8.57, 4.59, 24.35], [1.26, 10.11, 24.35], [-5.92, 5.14, 23.41], [-5.48, 7.57, 22.16], [-2.1, 7.35, 22.08], [-8.35, 5.75, 21.54], [1.08, 9.44, 19.14], [-3.92, 7.18, 19.88], [-6.72, 6.79, 19.22], [-1.14, 7.15, 19.14]], "relaxed_positions_A": [[-6.89, 1.38, 7.58], [-8.27, 0.0, 9.5], [-6.89, 1.38, 11.43], [-8.29, -0.02, 13.36], [-6.86, 1.36, 15.24], [-8.24, 0.03, 17.34], [-6.89, 4.13, 7.58], [-8.27, 2.76, 9.5], [-6.89, 4.13, 11.43], [-8.27, 2.76, 13.36], [-6.84, 4.17, 15.28], [-8.27, 2.76, 17.04], [-6.89, 6.89, 7.58], [-8.27, 5.51, 9.5], [-6.89, 6.89, 11.43], [-8.24, 5.54, 13.36], [-6.87, 6.92, 15.39], [-8.3, 5.49, 17.33], [-4.13, 1.38, 7.58], [-5.51, 0.0, 9.5], [-4.13, 1.38, 11.43], [-5.5, -0.01, 13.36], [-4.09, 1.42, 15.32], [-5.52, 0.0, 17.14], [-4.13, 4.13, 7.58], [-5.51, 2.76, 9.5], [-4.13, 4.13, 11.43], [-5.48, 2.78, 13.36], [-4.09, 4.14, 15.4], [-5.52, 2.72, 17.35], [-4.13, 6.89, 7.58], [-5.51, 5.51, 9.5], [-4.13, 6.89, 11.43], [-5.49, 5.53, 13.39], [-4.13, 6.88, 15.39], [-5.49, 5.47, 17.34], [-6.89, -1.38, 7.58], [-5.51, 8.27, 9.5], [-6.89, -1.38, 11.43], [-5.52, 8.25, 13.38], [-6.93, -1.41, 15.3], [-5.46, 8.3, 17.46], [-1.38, 1.38, 7.58], [-2.75, 0.0, 9.5], [-1.38, 1.38, 11.43], [-2.73, 0.02, 13.36], [-1.38, 1.4, 15.39], [-2.79, -0.02, 17.32], [-1.38, 4.13, 7.58], [-2.75, 2.76, 9.5], [-1.38, 4.13, 11.43], [-2.74, 2.77, 13.37], [-1.42, 4.14, 15.4], [-2.78, 2.73, 17.53], [-1.38, 6.89, 7.58], [-2.75, 5.51, 9.5], [-1.38, 6.89, 11.43], [-2.77, 5.5, 13.38], [-1.42, 6.85, 15.32], [-2.73, 5.55, 17.53], [-1.38, 9.65, 7.58], [-2.75, 8.27, 9.5], [-1.38, 9.65, 11.43], [-2.78, 8.25, 13.36], [-1.38, 9.65, 15.26], [-2.73, 8.3, 17.32], [-9.64, -1.38, 7.58], [-8.27, 8.27, 9.5], [-9.64, -1.38, 11.43], [-11.01, -2.74, 13.38], [-9.66, -1.4, 15.39], [2.7, 11.0, 17.45], [-9.64, 1.38, 7.58], [0.0, 2.76, 9.5], [-9.64, 1.38, 11.43], [-0.02, 2.74, 13.38], [-9.69, 1.35, 15.28], [-0.01, 2.8, 17.33], [1.38, 6.89, 7.58], [0.0, 5.51, 9.5], [1.38, 6.89, 11.43], [-0.03, 5.49, 13.36], [1.35, 6.91, 15.24], [0.01, 5.55, 17.36], [1.38, 9.65, 7.58], [0.0, 8.27, 9.5], [1.38, 9.65, 11.43], [-0.01, 8.28, 13.36], [1.41, 9.69, 15.3], [0.01, 8.27, 17.14], [-3.76, 9.19, 30.84], [-8.19, 0.96, 30.87], [-1.37, 9.66, 29.6], [-3.63, 1.31, 28.89], [-0.04, 0.55, 28.9], [-6.03, -1.08, 27.61], [-8.64, 0.18, 27.63], [-1.82, 0.92, 26.6], [-4.44, 0.46, 25.51], [-10.23, -1.36, 25.51], [-3.98, 9.19, 24.4], [-7.93, 0.93, 24.4], [-1.36, 9.65, 23.41], [-3.4, 0.95, 22.14], [-0.01, 0.73, 22.17], [-6.6, -1.17, 19.18], [-8.24, -0.1, 21.58], [-1.59, 1.14, 19.91], [-4.34, 1.12, 19.16], [-9.84, -1.28, 19.23], [-1.92, 2.76, 30.84], [-3.6, 5.55, 30.87], [0.46, 3.23, 29.6], [0.97, 5.91, 28.89], [-6.47, 2.38, 28.9], [-1.44, 3.51, 27.61], [-4.04, 4.77, 27.63], [-8.25, 2.76, 26.6], [0.15, 5.06, 25.51], [-5.63, 3.23, 25.51], [-2.15, 2.76, 24.4], [-3.34, 5.52, 24.4], [0.44, 3.15, 23.45], [0.0, 5.26, 21.81], [-5.52, 3.02, 21.81], [-1.29, 3.92, 19.41], [-4.2, 4.37, 19.42], [-8.28, 2.83, 21.45], [-9.36, 1.69, 19.09], [-7.16, 3.84, 19.08], [-8.35, 4.6, 30.84], [1.0, 10.14, 30.87], [-5.97, 5.06, 29.6], [-5.46, 7.74, 28.89], [-1.87, 6.98, 28.9], [-7.87, 5.35, 27.61], [0.55, 9.36, 27.63], [-3.66, 7.35, 26.6], [-6.28, 6.89, 25.51], [-1.04, 7.82, 25.51], [-8.58, 4.59, 24.4], [1.25, 10.12, 24.4], [-5.92, 5.14, 23.45], [-5.48, 7.58, 22.19], [-2.11, 7.34, 22.13], [-8.3, 5.73, 21.59], [1.09, 9.45, 19.17], [-3.92, 7.15, 19.91], [-6.7, 6.8, 19.22], [-1.17, 7.16, 19.15]], "largest_force_eV_per_A": 0.035}, "notes_on_the_results": {"warnings": ["The joined cell has rearranged, moving an atom of Sn in AuSn₄ by 2.0 Å, and another search could end elsewhere.", "In the joined cell, through much of the slab of AuSn₄, some distances between neighbours have changed by about 0.7 Å beyond any strain, so it may no longer have the structure that is named."]}, "run_times": ["structure search with the learned potential PET-MAD and D3 (150 atoms): 462 s on 16 vCPUs (AMD EPYC).", "r²SCAN+rVV10 relaxation of a slab in our DFT code, 3 runs (60 to 150 atoms): 51 to 474 s each on 16 vCPUs (Intel Xeon).", "r²SCAN+rVV10 single point of a slab in our DFT code (150 atoms): 241 s on 60 vCPUs (AMD EPYC).", "r²SCAN+rVV10 single point of a slab in our DFT code, 2 runs (60 to 90 atoms): 273 to 384 s each on 16 vCPUs (Intel Xeon)."]}